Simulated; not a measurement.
{"formula": "BaAg2SiSe2S2", "space_group": "C2", "property": "dielectric response", "method": {"name": "r²SCAN perturbation theory for the field, and r²SCAN+rVV10 finite displacements for the vibrations, at 0 K", "program": "dft", "known_error": "In our tests against measurements, in r²SCAN, electronic permittivities over 5, in transition metals' compounds, were typically 16% too high (12 crystals), and static ones under 20 in those compounds were 13% off (10, mostly measured at room temperature)."}, "notes": ["In our tests on crystals that have gaps under 1.5 eV and no Pb or Bi, the electronic permittivity was up to 40% off.", "The indices and the reflectance, at normal incidence, hold well below the gap and above the vibrations, and the polarisability is by Clausius and Mossotti's relation. A single permittivity is a mean over directions, and the single index and the reflectance follow from the mean electronic permittivity. The principal indices are listed lowest first, and the birefringence is their spread.", "Tensors have x along a and y in the plane of a and b, and a Born tensor is that of the atom at its site's listed position, with a row for each direction of the field. An element's sites are numbered in the structure's order.", "The listed frequencies are harmonic, at Γ and transverse, with each degenerate set given once. Stability away from Γ wasn't calculated.", "The static permittivity is for a cell that keeps its shape, so it leaves out any part from a piezoelectric strain.", "The remaining notes are on the crystal's structure and ground state.", "r²SCAN+rVV10 puts Cu's and Ag's filled d levels too high, so such a compound's gap is typically 0.6 to 1.1 eV too narrow, and can close."], "caution": "Some of these results are doubtful; see the notes after them.", "values": {"static_permittivity": 11.7, "electronic_permittivity": 6.17, "ionic_permittivity": 5.53, "refractive_index": 2.48, "principal_refractive_indices": [2.383, 2.495, 2.568], "birefringence": 0.185, "reflectance_below_the_gap": 0.181, "electronic_polarisability_Å3_per_formula_unit": 29.3, "static_permittivity_tensor": [[12.0, 0, 1.9], [0, 10.1, 0], [1.9, 0, 12.9]], "electronic_permittivity_tensor": [[6.36, 0, -0.18], [0, 5.68, 0], [-0.18, 0, 6.46]], "born_charges_e": [{"site": "Ag1", "mean": 1.17, "tensor": [[1.49, 0, -0.12], [0, 0.86, 0], [-0.01, 0, 1.17]]}, {"site": "Ag2", "mean": 1.0, "tensor": [[1.13, 0, 0.13], [0, 0.51, 0], [-0.04, 0, 1.36]]}, {"site": "Ba", "mean": 2.79, "tensor": [[2.63, 0, 0.26], [0, 3.01, 0], [0.23, 0, 2.72]]}, {"site": "Si", "mean": 2.8, "tensor": [[2.65, 0, -0.27], [0, 2.92, 0], [-0.26, 0, 2.82]]}, {"site": "Se", "mean": -1.81, "tensor": [[-1.35, -0.12, 0.08], [-0.18, -1.7, -0.25], [-0.08, -0.25, -2.38]]}, {"site": "S", "mean": -2.07, "tensor": [[-2.6, 0.47, -0.09], [0.47, -1.96, 0.23], [0.12, 0.1, -1.66]]}], "infrared_active_frequencies_cm-1": [38, 46, 47, 51, 58, 80, 107, 112, 120, 141, 148, 161, 177, 207, 218, 219, 250, 308, 405, 469, 518], "permittivity_that_each_adds": [0.49, 0.04, 0.43, 0.2, 0.17, 1.09, 0.5, 0.89, 0.4, 0.0, 0.31, 0.0, 0.02, 0.05, 0.09, 0.09, 0.15, 0.03, 0.22, 0.18, 0.19], "other_optical_frequencies_cm-1": [], "highest_polar_longitudinal_frequency_cm-1": 541}, "structure": {"cell": {"a": 9.661, "b": 8.041, "c": 6.851, "beta": 133.25}, "sites": [["Ag", "2a", 0, 0, 0], ["Ag", "2a", 0, 0.3857, 0], ["Ba", "2b", 0, 0.6792, 0.5], ["Si", "2b", 0, 0.1685, 0.5], ["Se", "4c", 0.1927, 0.3303, 0.8757], ["S", "4c", 0.18, 0.0226, 0.4933]], "relaxed_in": "r²SCAN+rVV10", "starting_structure": "a calculated one from the Open Quantum Materials Database"}, "ground_state": {"method": "r²SCAN+rVV10", "program": "dft", "energy_above_hull_meV_per_atom": 12, "magnetic_order": "none"}, "notes_on_the_results": {"notes": ["The least direct gap is only 1.28 eV in r²SCAN+rVV10, whose gaps are usually too narrow, so the electronic permittivity and the figures that grow with it may be too large. In our tests r²SCAN's ε∞ was 7% above measurement in GaAs, but 29% in Cu₂O, whose band edge has d states.", "Of the 5.53 that the ions add to the mean permittivity, 1.09 comes from the vibration at 80 cm⁻¹ (kinetic energy 70% Ag and 14% Se), 0.89 from that at 112 cm⁻¹ (54% Ba and 34% Se) and 0.50 from that at 107 cm⁻¹ (34% Ag, 28% Se, 15% Ba, 12% Si and 11% S). The lowest vibration that adds 0.1 or more is at 38 cm⁻¹ (58% Ag, 22% Ba and 18% Se), and adds 0.49. The polar vibrations' mean frequency, weighted by what each adds and taken over inverse squares, is 74 cm⁻¹.", "The lowest optical vibration's kinetic energy is 58% Ag, 22% Ba and 18% Se, and the highest one's 61% Si and 39% S."]}, "run_times": {"this_property": ["r²SCAN+rVV10 finite-difference Γ-point phonons with their ground state (8 atoms, 5×5×5 k-mesh): 95 s on 16 vCPUs (AMD EPYC).", "r²SCAN DFPT permittivity and Born charges with their ground state (8 atoms, 5×5×5 k-mesh, further k-points of its own for the field's response): 38 s on 16 vCPUs (AMD EPYC).", "Together these used 35 vCPU-minutes."]}}